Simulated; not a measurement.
{"formula": "MgHf5Co6", "space_group": "Immm", "property": "relaxed structure and formation energy", "method": {"name": "r²SCAN", "program": "dft", "known_error": "On magnetic metals in our tests, it missed measured formation enthalpies by 0.08 eV per atom and volumes by 2% on average. Its competing phases and elements may have used any of our builds. Put on one zero, their energies agreed within 0.13 meV per atom in nine of ten, but about one magnetic run in fifty ended in another state."}, "notes": ["A learned potential took the relaxation's first steps, and DFT finished it. No distortion of lower symmetry was looked for, except any that an order of spins or orbitals brings, so the crystal may be unstable against one.", "The values with spin–orbit coupling rest on a further run, with no atom moved and the spins started along c. All the others leave it out.", "The hull is built from a list of measured and predicted phases of these elements, in the same method. Most of those were relaxed by a learned potential and then loosely by DFT, which in a few left the potential's cell as it was.", "In our tests the cohesive energies of 22 transition metals missed by 0.4 eV per atom on average, and a compound carries its elements' errors in proportion.", "The states at the Fermi level are averaged over about 0.1 eV.", "A label such as Hf1 counts that element's sites, in the structure's order.", "Our list of phases has no other structure of this formula, so none was compared.", "r²SCAN puts the magnetic metals Cr, Fe and Co too low in energy beside many of their compounds, so one that has been made can seem unstable, most of all where that element is among its competing phases. In our tests, the formation energies of CoSb, Co₂P, Zr₂Co, HfCo₂, FeGe, FeSi and Cr₃Si lay about 0.1 to 0.2 eV per atom above measured ones, but those of Pt's alloys with Cr or Fe (CrPt₃, FePt, FePt₃ and Fe₃Pt) lay about as far below.", "r²SCAN can give a metal moments that are too large, or that the real one lacks, and can choose the wrong order."], "structure": {"cell": {"a": 4.436, "b": 6.293, "c": 13.312}, "sites": [["Mg", "2a", 0, 0, 0], ["Hf", "2d", 0.5, 0, 0.5], ["Hf", "4i", 0, 0, 0.3317], ["Hf", "4j", 0.5, 0, 0.1599], ["Co", "4h", 0, 0.2377, 0.5], ["Co", "8l", 0, 0.2561, 0.1708]], "relaxed_in": "r²SCAN", "before_relaxation": {"source": "a calculated one from the Alexandria database", "space_group": "Immm", "cell": {"a": 4.432, "b": 6.283, "c": 13.281}, "sites": [["Mg", "2a", 0, 0, 0], ["Hf", "2d", 0.5, 0, 0.5], ["Hf", "4i", 0, 0, 0.3312], ["Hf", "4j", 0.5, 0, 0.159], ["Co", "4h", 0, 0.2345, 0.5], ["Co", "8l", 0, 0.2583, 0.1719]]}}, "values": {"formation_energy_eV_per_atom": -0.346, "energy_above_hull_meV_per_atom": 3, "cohesive_energy_eV_per_atom": 5.5, "band_gap_eV": 0.0, "states_at_fermi_level_per_eV_per_atom": 0.32, "unenhanced_sommerfeld_coefficient_mJ_per_K2_per_mol_of_atoms": 0.75, "density_g_per_cm3": 11.35, "volume_Å3_per_atom": 15.48, "magnetic_order": "ferromagnetic", "kind_of_order_is_decided_in_this_method": true, "net_moment_μB_per_formula_unit": 4.22, "formation_energy_with_spin_orbit_eV_per_atom": -0.355, "band_gap_with_spin_orbit_eV": 0.0, "states_at_fermi_level_with_spin_orbit_per_eV_per_atom": 0.31, "dimensions_of_bonding": 3, "is_polar": false, "nearest_neighbours_Å": {"Hf–Co": 2.68, "Mg–Co": 2.76}, "neighbours": {"Mg": "8 Co (4 at 2.76 and 4 at 2.79 Å) and 6 Hf (4 at 3.07 and 2 at 3.15 Å)", "Hf1": "8 Co (4 at 2.68 and 4 at 2.74 Å), 2 Mg at 3.15 Å and 4 Hf at 3.15 Å", "Hf2": "8 Co (2 at 2.68, 2 at 2.69 and 4 at 2.70 Å) and 6 Hf (4 at 3.15 and 2 at 3.19 Å)", "Hf3": "8 Co (2 at 2.69, 2 at 2.73 and 4 at 2.75 Å), 2 Mg at 3.07 Å and 4 Hf (2 at 3.15 and 2 at 3.19 Å)", "Co1": "6 Hf (2 at 2.68 and 4 at 2.69 Å), 2 Mg at 2.76 Å and 5 Co (1 at 2.99 and 4 at 3.18 Å)", "Co2": "7 Hf at 2.68 to 2.75 Å, 1 Mg at 2.79 Å and 6 Co at 3.06 to 3.22 Å"}, "lowest_mixture_of_other_formulas": [{"formula": "HfCo", "space_group": "Pm-3m", "share_of_atoms": 0.774, "formation_energy_eV_per_atom": -0.412, "structure_is_from": "the Materials Project"}, {"formula": "Hf6Co23", "space_group": "Fm-3m", "share_of_atoms": 0.142, "formation_energy_eV_per_atom": -0.211, "structure_is_from": "the Materials Project"}, {"formula": "Mg", "share_of_atoms": 0.083}], "energy_above_that_mixture_meV_per_atom": 3}, "notes_on_the_results": {"notes": ["The formation energy is relative to hcp Mg, hcp Hf and ferromagnetic fcc Co (lower in r²SCAN than its usual form)."]}, "run_times": {"relaxation_and_ground_state": ["The learned potential PET-OMat, first guess at the structure, which DFT may not use (12 atoms): 10 s on 4 vCPUs (AMD EPYC).", "r²SCAN single point, 2 runs (12 atoms): 17 s (243 k-points, light settings) and 18 s (48 k-points, spin-polarised) on 4 vCPUs (Intel Xeon).", "r²SCAN single point, 26 runs (spin-polarised): from 9 s (12 atoms, 243 k-points, light settings) to 2.4 min (24 atoms, 240 k-points) on 16 vCPUs, summing to 22 min.", "r²SCAN relaxation, 6 runs (spin-polarised): from 25 s (12 atoms, 192 k-points, 5 steps) to 2.6 min (24 atoms, 240 k-points, 4 steps) on 16 vCPUs, summing to 6.5 min.", "r²SCAN single point with band energies (12 atoms, 480 k-points, bands at 220 k-points, spin-polarised): 64 s on 16 vCPUs (Intel Xeon).", "r²SCAN single point with density of states (12 atoms, 135 k-points, 1,080-point k-mesh for the density of states, spin-polarised): 45 s on 16 vCPUs (Intel Xeon).", "r²SCAN+SOC single point with density of states (12 atoms, 135 k-points, 1,080-point k-mesh for the density of states): 81 s on 16 vCPUs (Intel Xeon).", "Together these used 8.6 vCPU-hours."]}}